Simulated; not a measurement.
{"formula": "Nb2MoFe", "space_group": "P4/mmm", "property": "orbital make-up of the electronic states", "method": {"name": "r²SCAN, with Löwdin's projections of the states", "program": "our DFT code", "known_error": "In our tests on 61 crystals, our DFT code and VASP agreed within 0.05 eV on a centre and 1 point on a share nine times in ten, but another choice of orbitals often changes a share by 10 to 60% of itself, and typically moves a centre by 0.1 eV, or by 0.3 for an early metal's d and 0.7 for a metal's p."}, "notes": ["Our DFT code projects the states on free atoms' orbitals, made orthogonal by Löwdin's method, and our own script averages over energy, so counts and shares are approximate.", "A shell's centre is the mean energy of the middle 80% of its filled states, over all its element's atoms, and its marks are the means around their 10% and 90% points. Its count includes its share of the bonds, so a formally empty shell has one too.", "Energies are from the Fermi level, and states are counted down to −12 eV, or −17 for Nb 4d and Mo 4d. A shell may have gaps between its marks, so its centre is a mean and needn't be a level. Weight in a distant band can pull a mark far out, and the centre too.", "Densities of states are of both spins, and are converged to about 5%, except beside narrow peaks and in dips. Those at the Fermi level are averaged over about 0.1 eV, so beside a steep edge they take in its tail.", "The rest of the states lies in shells that aren't named, such as most elements' outer s, or in no orbital, as between the atoms. Most metals' empty p shells aren't projected on, so their neighbours' counts and shares take in part of that weight.", "The remaining notes are on the crystal's structure and ground state.", "r²SCAN puts the magnetic metals Cr, Fe and Co too low in energy beside many of their compounds, so one that has been made can seem unstable, most of all where that element is among its competing phases.", "r²SCAN can give a metal moments that are too large, or that the real one lacks, and can choose the wrong order."], "structure": {"cell": {"a": 3.194, "c": 6.196}, "sites": [["Nb", "2g", 0, 0, 0.2545], ["Mo", "1c", 0.5, 0.5, 0], ["Fe", "1d", 0.5, 0.5, 0.5]], "relaxed_in": "r²SCAN", "starting_structure": "a calculated one from the Alexandria database"}, "values": {"filled_shells": {"Nb 4d": {"electrons_per_atom": 4.2, "centre_eV": -2.34, "lower_mark_eV": -4.1, "upper_mark_eV": -0.6}, "Mo 4d": {"electrons_per_atom": 5.3, "centre_eV": -2.22, "lower_mark_eV": -4.0, "upper_mark_eV": -0.7}, "Fe 3d": {"electrons_per_atom": 6.7, "centre_eV": -2.29, "lower_mark_eV": -3.8, "upper_mark_eV": -0.7}}, "states_at_the_fermi_level_per_eV_per_atom": 0.75, "mean_states_per_eV_per_atom_in_ranges_from_the_fermi_level": {"−1.5 to 0 eV": 1.14, "−0.3 to 0 eV": 0.73, "0 to 0.3 eV": 0.79, "0 to 1.5 eV": 0.69}, "shares_at_the_fermi_level_percent": {"Nb 4d": 44, "Fe 3d": 24, "Mo 4d": 17, "the rest": 15}, "states_at_the_fermi_level_per_eV_per_atom_of_its_element": {"Nb 4d": 0.66, "Mo 4d": 0.51, "Fe 3d": 0.71}}, "ground_state": {"method": "r²SCAN", "program": "our DFT code", "energy_above_hull_meV_per_atom": 64, "magnetic_order": "ferromagnetic"}, "notes_on_the_results": {"notes": ["Within 1.5 eV of the Fermi level the density of states, per eV and atom and averaged over about 0.1 eV, is highest (1.46) at −1.20 eV. Within 1.5 eV of the Fermi level it is lowest (0.40) at +0.80 eV."]}, "run_times": {"this_property": ["Our DFT code, r²SCAN single point with density of states (4 atoms, 726 k-points, 4,851-point k-mesh for the density of states, spin-polarised): 33 s on 4 vCPUs (AMD EPYC)."]}}